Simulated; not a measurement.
{"formula": "Cr2C", "space_group": "Pbcn", "property": "magnetic ground state among collinear orders", "method": {"name": "r²SCAN", "program": "dft", "known_error": "On metals of V to Ni other than oxides and halides in our tests, it told rightly whether a magnet has a net moment or is an antiferromagnet in 82 of 96, made strong magnets' net moments 14% too large on average, and gave moments to 13 of 22 that have no magnetic order. Its competing phases and elements may have used one too. Put on one zero, their energies agreed within 0.13 meV per atom in nine of ten, but about one magnetic run in fifty ended in another state."}, "notes": ["The moments are spins alone, and a site's is that within a sphere whose radius is about 0.4 of its atom's shortest bond.", "r²SCAN puts the magnetic metals Cr, Fe and Co too low in energy beside many of their compounds, so one that has been made can seem unstable, most of all where that element is among its competing phases.", "r²SCAN can give a metal moments that are too large, or that the real one lacks, and can choose the wrong order."], "caution": "Some of these results are doubtful; see the notes after them.", "structure": {"cell": {"a": 4.524, "b": 5.611, "c": 4.99}, "sites": [["Cr", "8d", 0.2381, 0.103, 0.0741], ["C", "4c", 0, 0.3558, 0.25]], "relaxed_in": "r²SCAN", "starting_structure": "a calculated one from the Alexandria database"}, "values": {"magnetic_order": "antiferromagnetic", "kind_of_order_is_decided_in_this_method": true, "net_moment_μB_per_formula_unit": 0.0, "site_moments_μB": {"Cr": [1.88, -1.88], "C": [0.08, -0.08]}, "list_of_orders": [{"order": "the ground state's order (spins opposed in all of the Cr–Cr pairs at 2.55 Å, all at 2.75 Å, none at 2.78 Å and all at 2.81 Å)", "energy_meV_per_magnetic_atom": -217}, {"order": "spins opposed in all of the Cr–Cr pairs at 2.55 Å, 1/3 at 2.75 Å, all at 2.78 Å and all at 2.81 Å", "energy_meV_per_magnetic_atom": -117}, {"order": "spins opposed in all of the Cr–Cr pairs at 2.55 Å, 1/3 at 2.75 Å, all at 2.78 Å and none at 2.81 Å", "energy_meV_per_magnetic_atom": -56}, {"order": "spins opposed in none of the Cr–Cr pairs at 2.55 Å, 2/3 at 2.75 Å, all at 2.78 Å and none at 2.81 Å (1.1 μB on Cr)", "energy_meV_per_magnetic_atom": -31}, {"order": "parallel spins (0.7 μB on Cr)", "energy_meV_per_magnetic_atom": 0}]}, "ground_state": {"method": "r²SCAN", "program": "dft", "energy_above_hull_meV_per_atom": 5}, "notes_on_the_results": {"notes": ["By their coarse meshes of k-points, the list's energies can be several meV off.", "Learned potentials relaxed some other structures of this formula and put them higher, and DFT didn't calculate them, so one may still be lower.", "Spins are opposed in all of the Cr–Cr pairs at 2.55 Å and in all at 2.75 Å. The spins form (010) layers 1.2 to 1.7 Å apart, two up and two down.", "This is the lowest state found from 44 collinear starts. The list's distances and energies, per Cr, are from rougher runs with fewer k-points, on one structure close to the final one. With the two compared states relaxed and with the full k-points, this state lies 103 meV per Cr below the state without moments. The list leaves out further states, from −10.3 up."]}}